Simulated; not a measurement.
{"formula": "Cs4Ag2AsP", "space_group": "Amm2", "property": "band gap", "method": {"name": "HSE06, without phonons or spin–orbit coupling, but for the values that name the coupling", "program": "dft", "known_error": "In our tests on 80 compounds of Cu or Ag, HSE06 missed the measured gap by 0.35 eV on average, and was usually too narrow."}, "notes": ["Coordinates of k are in the reciprocal axes of the conventional cell."], "structure": {"cell": {"a": 6.311, "b": 10.975, "c": 8.01}, "sites": [["Cs", "4d", 0, 0.1697, 0], ["Cs", "4e", 0.5, 0.1717, 0.2897], ["Ag", "4c", 0.256, 0, 0.6521], ["As", "2a", 0, 0, 0.4081], ["P", "2b", 0.5, 0, 0.8879]], "relaxed_in": "r²SCAN+rVV10", "starting_structure": "a calculated one from the Open Quantum Materials Database"}, "values": {"band_gap_eV": 1.6, "gap_type": "indirect, but nearly direct", "valence_top_at": "Γ", "conduction_bottom_at": "zone-boundary point k = (0, 0.5, 0.5)", "least_direct_gap_eV": 1.61, "least_direct_gap_at": "Γ", "band_gap_with_spin_orbit_eV": 1.59}, "ground_state": {"method": "r²SCAN+rVV10", "program": "dft", "energy_above_hull_meV_per_atom": 0, "band_gap_eV": 1.17, "magnetic_order": "none"}, "notes_on_the_results": {"notes": ["The gap with spin–orbit coupling is HSE06's, less the 0.01 eV that the coupling takes from the gap in r²SCAN on this structure."]}, "run_times": {"this_property": ["HSE06 single point with band energies (8 atoms, 64 k-points, bands at 1 k-point): 17 s on 16 vCPUs (Intel Xeon).", "r²SCAN single point, 2 runs (8 atoms): 12 s (36 k-points) and 23 s (144 k-points) on 4 vCPUs (Intel Xeon).", "r²SCAN single point with band energies, 2 runs (8 atoms, 36 k-points): 19 s (bands at 19 k-points) and 23 s (bands at 53 k-points) on 4 vCPUs (Intel Xeon).", "r²SCAN+SOC single point with band energies (8 atoms, 36 k-points, with a search for the band edges over many further k-points): 31 s on 16 vCPUs (Intel Xeon).", "Together these used 18 vCPU-minutes.", "Of these, the runs added for a study of the band edges with spin–orbit coupling (methods run: r²SCAN, r²SCAN+SOC) used 13 vCPU-minutes.", "A calculation may also rest on runs that weren't added for it."]}}